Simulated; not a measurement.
{"formula": "K2Cr2TiSe6", "space_group": "C2/m", "property": "effective masses", "method": {"name": "r²SCAN+rVV10 without spin–orbit coupling or phonons, as the bare bands' conductivity masses, averaged over each edge's carriers at 300 K", "program": "The DFT code and BoltzTraP2 26.3.1", "known_error": "We have no test on magnets, whose masses depend strongly on the functional."}, "notes": ["A carrier's mass is the harmonic mean over directions.", "The distance to the next band is the least at one k-point, among the states within 0.1 eV of the edge.", "A density-of-states mass is that of one band with both spins which would hold as many carriers.", "The moments are held in their order, which a real crystal may have lost at 300 K. Another order, even of nearly the same energy, can halve or double a heavy mass.", "Coordinates of k are in the reciprocal axes of the conventional cell.", "The remaining notes are on the crystal's structure and ground state.", "Without a U, the gap in r²SCAN+rVV10 of a compound with moments on an open d shell can be several times too narrow.", "r²SCAN+rVV10 can choose the wrong magnetic order, or give one to a crystal that really has none."], "caution": "Some of these results are doubtful; see the notes after them.", "structure": {"cell": {"a": 6.385, "b": 11.07, "c": 7.956, "beta": 105.38}, "sites": [["K", "4g", 0, 0.1654, 0], ["Cr", "4h", 0, 0.3323, 0.5], ["Ti", "2c", 0, 0, 0.5], ["Se", "4i", 0.2771, 0, 0.3154], ["Se", "8j", 0.2302, 0.1665, 0.6847]], "relaxed_in": "r²SCAN+rVV10", "starting_structure": "a calculated one from the Alexandria database"}, "values": {"electron_mass_mₑ": 2.2, "electron_masses_by_direction_mₑ": {"along a": 1.5, "along b": 1.7, "normal to the ab plane": 10}, "electron_density_of_states_mass_mₑ": 4.3, "effective_density_of_conduction_states_at_300_K_per_cm3": 2.2e+20, "conduction_bottom_at": "zone-boundary point k = (0.5, 0.5, −0.5)", "distance_to_the_next_conduction_band_of_its_spin_eV": 0.02, "distance_to_the_conduction_bottom_of_the_other_spin_eV": 0.05, "hole_mass_mₑ": 0.95, "hole_masses_by_direction_mₑ": {"along a": 0.63, "along b": 0.65, "normal to the ab plane": 16}, "hole_density_of_states_mass_mₑ": 1.5, "effective_density_of_valence_states_at_300_K_per_cm3": 4.4e+19, "valence_top_at": "Γ", "distance_to_the_next_valence_band_of_its_spin_eV": 0.0, "distance_to_the_valence_top_of_the_other_spin_eV": 0.07}, "ground_state": {"method": "r²SCAN+rVV10", "program": "dft", "energy_above_hull_meV_per_atom": 0, "magnetic_order": "ferromagnetic", "kind_of_order_is_decided_in_this_method": false}, "notes_on_the_results": {"notes": ["Two bands of one spin meet at the valence top, to within 5 meV.", "HSE06 puts the conduction bottom at zone-boundary point k = (0, 1, 0), so the electrons' masses may differ from these.", "The gap of these bands, 0.70 eV, is well under HSE06's, 1.21, but HSE06 can overstate the gaps of such compounds, so either may be the nearer.", "The remaining notes are on the crystal's structure and ground state.", "The magnetic order is undecided, since the lowest states are too close to rank with confidence."]}, "run_times": {"this_property": ["r²SCAN+rVV10 single point with band energies, 5 runs (11 atoms, 160 k-points, spin-polarised): from 19 s (bands at 258 k-points) to 89 s (bands at 320 k-points) on 16 vCPUs, summing to 4.4 min.", "BoltzTraP2, band interpolation and Boltzmann transport (11 atoms, 10 bands, 583 irreducible k-points): 10 s on 4 vCPUs (AMD EPYC).", "Together these used 72 vCPU-minutes."]}}